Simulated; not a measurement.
{"material": "amorphous Sb₁₇Te₆₇Se₁₆", "family": "selector and phase-change alloys", "design": {"base": "Te", "second": "Sb", "second_percent": 17, "third": "Se", "third_percent": 16, "fourth": null, "fourth_percent": 0}, "nominal_atomic_percent": {"Sb": 17.0, "Se": 16.0, "Te": 67.0}, "method": "One cell of this glass, which learned potentials quenched from the melt and DFT then relaxed. One cell's values scatter about the glass's. The melts were cooled under a load, which was chosen to bring six trial glasses near their measured densities. So fast a quench leaves more disorder than a real glass has, and the composition may really crystallise or unmix. VASP then calculated the cells in r²SCAN+rVV10 at one k-point, without spin. A cell counts as relaxed if no force is over 0.15 eV/Å. A learned potential proposes how the ions follow a strain or a field, and directions in which it slides are pinned. That can leave one cell's modulus a fifth too high. The moduli are Voigt's averages, an upper bound. Neighbours are counted within 0.4 Å of the sum of their covalent radii but not across four-membered rings, and their means are over the atoms. The mean bond length averages each kind of bond's median. The formation energy is from the elements' crystals and molecules, whose runs had their own cutoff and k-meshes, with no correction. The electrons' responses are plain r²SCAN's. The spectrum is of independent electrons on a finer mesh, with the empty bands raised by HSE06's shift. Tauc's line is fitted where α is 100,000 to 400,000 per cm. The index is at 1550 nm, from that spectrum alone. The index leaves out the defects' absorption, below the Tauc gap or under 0.25 eV in r²SCAN. A nearly gapless cell's index can be a fifth from the others'.", "check_against_measurements": {"summary": "Against measurements on chalcogenide films and glasses, this method's mean error, and its root-mean-square error in a change, were: density 3% low and 4% (32 cases, and 1 with no value); Young's modulus 14% low and 20% (32 cases); index 7% high and 11% (18 cases); dielectric constant κ 4% high and 24% (8 cases, and 2 with no value); Tauc gap 22% low and 29% (27 cases). Over amorphous materials of all sorts, they were 1% high and 2% for 50 bond lengths, and 1% high and 13% for 53 coordination numbers. Between like materials the Tauc gap did no better than predicting no change. There were too few cases to judge dielectric constant κ. No formation energy or thermal conductivity was compared.", "properties": {"density": {"bar": "met", "least_change_taken_as_resolved": "10%"}, "Young's modulus": {"bar": "missed, with an error in a change of 20%, against a bar of 13% and 44% for predicting no change", "least_change_taken_as_resolved": "22%"}, "refractive index": {"bar": "missed, with an error in a change of 11%, against a bar of 3.5% and 22% for predicting no change", "least_change_taken_as_resolved": "13%"}, "mean bond length": {"bar": "missed, with an error in a change of 2.7% among films, against a bar of 2% and 22% for predicting no change", "least_change_taken_as_resolved": "4%"}, "mean coordination number": {"bar": "missed, with an error in a change of 13% (15% among films), against a bar of 10% and 69% for predicting no change", "least_change_taken_as_resolved": "17%"}}, "failed": {"Tauc gap, between like materials": "an error in a change of 29%, against a bar of 9% and 24% for predicting no change"}}, "atoms_in_the_cell": {"Sb": 16, "Se": 16, "Te": 65}, "density_g_per_cm3": 5.634, "youngs_modulus_gpa": 19.215, "mean_coordination": 2.474, "mean_bond_length_angstrom": 2.801, "formation_energy_ev_per_atom": 0.025, "bulk_modulus_gpa": 16.662, "shear_modulus_gpa": 7.346, "failures": [], "structure_from_the_learned_potential": {"cubic_cell_side_angstrom": 14.765, "positions_angstrom": {"Sb": [[3.824, 13.414, 14.299], [6.601, 10.874, 0.867], [10.726, 11.11, 11.627], [2.866, 9.657, 6.907], [8.336, 4.095, 9.85], [2.287, 7.633, 3.383], [10.053, 7.15, 5.543], [14.528, 0.34, 14.556], [13.044, 6.178, 2.06], [3.302, 11.393, 3.304], [2.274, 7.745, 10.37], [1.388, 0.978, 7.356], [8.863, 3.496, 5.93], [6.598, 9.366, 4.538], [0.216, 14.543, 10.736], [9.076, 5.893, 1.797]], "Se": [[4.439, 9.492, 9.221], [8.919, 10.536, 9.862], [1.0, 13.242, 12.843], [4.472, 9.238, 2.312], [5.34, 13.071, 1.643], [8.444, 9.525, 6.605], [12.516, 8.22, 5.782], [6.989, 7.414, 0.805], [11.087, 6.408, 0.235], [9.288, 8.098, 3.205], [9.997, 4.858, 8.001], [1.315, 9.969, 4.476], [0.673, 8.172, 8.394], [7.287, 5.612, 5.902], [7.732, 11.334, 3.272], [2.524, 0.301, 9.769]], "Te": [[14.444, 13.136, 2.321], [13.475, 2.929, 1.147], [1.508, 3.715, 3.496], [3.651, 11.926, 9.771], [12.291, 11.424, 7.751], [11.428, 7.383, 9.434], [5.265, 11.067, 12.83], [0.028, 2.193, 12.35], [12.757, 9.237, 10.992], [1.647, 5.485, 14.277], [2.672, 1.19, 0.895], [11.075, 4.792, 4.179], [11.916, 14.077, 13.661], [5.459, 2.983, 0.014], [0.043, 6.194, 11.665], [0.087, 4.374, 9.597], [11.508, 10.14, 0.841], [0.3, 7.757, 0.607], [3.494, 5.305, 1.77], [3.201, 9.394, 13.901], [14.434, 1.695, 4.765], [9.391, 9.312, 13.639], [13.435, 1.127, 8.321], [4.277, 0.358, 5.454], [6.021, 6.065, 9.841], [8.792, 12.319, 14.351], [2.042, 14.382, 3.679], [10.769, 14.451, 2.399], [2.837, 2.609, 13.18], [3.765, 3.408, 7.781], [4.479, 3.828, 10.386], [13.22, 12.457, 5.081], [1.278, 12.981, 6.528], [10.215, 0.38, 5.095], [10.071, 2.023, 13.288], [7.998, 0.224, 0.234], [12.894, 3.249, 6.507], [3.943, 7.263, 5.836], [13.137, 11.522, 13.887], [11.843, 4.03, 12.162], [5.936, 13.311, 9.044], [9.404, 11.881, 6.343], [6.216, 5.567, 3.562], [7.579, 4.237, 13.397], [1.563, 11.47, 0.869], [1.389, 9.969, 11.875], [6.2, 6.691, 13.203], [10.011, 6.215, 11.54], [4.65, 2.884, 4.253], [10.527, 1.929, 10.296], [0.156, 5.884, 4.587], [11.497, 13.295, 9.662], [7.052, 2.217, 7.895], [7.319, 2.359, 3.529], [1.924, 5.646, 7.826], [0.222, 11.696, 8.784], [13.017, 8.773, 3.31], [7.44, 14.643, 4.845], [9.019, 0.259, 8.457], [6.073, 0.44, 12.94], [10.832, 2.442, 1.444], [7.321, 12.99, 11.485], [10.779, 11.496, 3.846], [5.039, 11.396, 5.824], [7.724, 8.662, 11.266]]}}, "structure_relaxed_by_dft": {"cubic_cell_side_angstrom": 15.024, "positions_angstrom": {"Sb": [[3.834, 13.465, 14.522], [6.573, 11.009, 1.046], [10.931, 11.333, 12.109], [2.853, 9.98, 6.841], [8.764, 3.938, 10.393], [2.179, 7.792, 3.313], [10.245, 7.24, 5.845], [14.931, 0.332, 14.397], [13.185, 6.325, 2.433], [3.289, 11.581, 3.242], [2.695, 8.17, 10.385], [1.644, 1.017, 7.179], [8.798, 3.695, 6.408], [6.835, 9.512, 4.64], [0.015, 14.732, 10.505], [9.329, 6.2, 2.068]], "Se": [[4.609, 9.767, 9.347], [8.875, 10.692, 10.542], [0.975, 13.604, 12.662], [4.469, 9.344, 2.341], [5.239, 13.225, 1.708], [8.279, 9.683, 6.927], [12.692, 8.262, 6.171], [7.557, 8.003, 0.696], [11.395, 6.797, 0.529], [9.5, 8.335, 3.618], [9.269, 5.501, 8.424], [1.337, 10.335, 4.664], [0.896, 8.35, 8.537], [7.221, 5.728, 5.943], [7.925, 11.434, 3.323], [2.366, 0.511, 9.644]], "Te": [[14.869, 13.651, 2.477], [13.689, 3.22, 1.08], [1.3, 3.557, 4.0], [3.745, 12.243, 9.56], [12.01, 11.524, 7.927], [11.31, 7.594, 9.824], [5.064, 11.083, 13.237], [0.453, 2.345, 12.539], [12.719, 9.197, 11.567], [1.548, 5.494, 15.014], [2.665, 1.11, 0.96], [11.158, 4.934, 4.386], [12.105, 14.611, 13.53], [5.75, 2.966, 0.54], [14.914, 6.142, 11.379], [0.593, 4.305, 9.437], [12.118, 10.408, 0.888], [0.019, 7.735, 0.632], [3.585, 5.633, 1.927], [3.059, 9.386, 14.303], [13.962, 2.166, 3.737], [9.189, 8.853, 13.969], [13.779, 1.302, 7.423], [4.658, 0.072, 5.662], [5.866, 5.605, 10.467], [8.796, 12.498, 14.769], [2.328, 14.526, 3.966], [11.105, 14.992, 1.863], [3.347, 2.815, 13.881], [4.155, 3.636, 7.668], [4.037, 3.49, 10.473], [13.43, 12.693, 4.672], [1.038, 13.276, 6.592], [10.447, 0.422, 4.55], [10.752, 2.129, 13.039], [7.911, 0.068, 0.191], [13.493, 4.049, 7.607], [3.986, 7.547, 5.672], [13.575, 11.929, 14.082], [13.043, 4.204, 12.418], [6.18, 13.488, 9.333], [9.695, 11.775, 6.436], [6.493, 5.39, 3.501], [7.605, 4.211, 13.975], [1.245, 11.619, 1.02], [1.315, 9.842, 12.177], [5.999, 6.371, 13.165], [10.56, 5.861, 11.867], [4.796, 2.612, 4.498], [11.027, 2.003, 10.059], [0.213, 5.978, 4.761], [11.652, 13.248, 10.121], [7.143, 2.186, 8.257], [7.522, 2.371, 3.851], [2.395, 6.029, 7.67], [0.256, 12.167, 9.112], [13.165, 8.887, 3.747], [7.732, 14.747, 4.85], [9.221, 0.329, 8.736], [6.0, 0.092, 13.174], [10.954, 2.849, 1.022], [7.412, 12.938, 11.813], [11.211, 12.128, 2.927], [5.032, 11.591, 5.708], [7.608, 8.608, 11.65]]}}, "run_times": ["melt and quench on a learned NEP in LAMMPS, and an anneal on PET-MAD-S 1.6, 6 runs (97 to 103 atoms): 995 to 1,483 s each on 4 vCPUs (AMD EPYC).", "r²SCAN+rVV10 relaxation in VASP, 6 runs (97 to 103 atoms): 909 to 2,888 s each on 16 vCPUs (AMD EPYC, Intel Xeon).", "a step, with no result, 4 runs: 85 to 154 s each on 16 vCPUs (AMD EPYC, Intel Xeon).", "r²SCAN+rVV10 elastic constants in VASP, 6 runs (97 to 103 atoms): 1,131 to 2,012 s each on 16 vCPUs (AMD EPYC, Intel Xeon).", "HSE06 levels in VASP, 4 runs (97 to 103 atoms): 193 to 349 s each on 16 vCPUs (AMD EPYC, Intel Xeon).", "r²SCAN optical spectrum in VASP, 4 runs (97 to 103 atoms): 434 to 810 s each on 16 vCPUs (AMD EPYC, Intel Xeon)."]}